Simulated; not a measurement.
{"formula": "Ca4O(PO4)2", "space_group": "P2_1", "property": "spontaneous polarisation and its reversal", "method": {"name": "r²SCAN, by the Berry phase along a path from a relaxed non-polar structure, at 0 K", "program": "The DFT code, with our own scripts for that structure, the path, the branch and the barrier", "known_error": "In our tests on 22 ferroelectric phases, the polarisation at 0 K was typically 28% from the one measured at finite temperature and usually too high, by half or more in all five with barriers under 5 meV per atom. At worst it was 6.6 times the measured one in SrBi₂Ta₂O₉ and 3.5 times in Sn₂P₂S₆, or 1.9 and 2.3 times other published values, which we took up only after seeing those misses. No measurement tests the barrier or the field."}, "notes": ["The polarisation is the change from the reference, a non-polar structure halfway to the reversed crystal, on the one branch that the Berry phase follows over 7 points of a path from there to the crystal, which are interpolated and not relaxed. It is the charge that this route carries, and one that moves other atoms, or turns whole molecules, can give another size or the opposite sign.", "The reference was relaxed with its symmetry held, and is given with its own axes, origin and order of sites.", "The reference is the top of the path. Another route could be easier.", "The ideal field comes from the path's steepest slope of the energy against the polarisation, with the whole crystal turning over at once. Real crystals switch at far lower fields, by moving the walls between domains, if they don't break down first.", "Of three far references that were found, DFT was given only the one that a learned potential, PET-OMat, chose after relaxing each itself. No value here is the potential's.", "References were sought only in the crystal's primitive cell. An antipolar order that needs a larger cell wasn't tried, and could lie far lower, even below the crystal.", "The remaining notes are on the crystal's structure and ground state.", "The gap in r²SCAN is typically 20 to 30% too narrow, by our tests."], "caution": "Some of these results are doubtful; see the notes after them.", "structure": {"cell": {"a": 6.999, "b": 11.944, "c": 9.432, "beta": 90.85}, "sites": [["Ca", "2a", 0.0133, 0, 0.3628], ["Ca", "2a", 0.0324, 0.7748, 0.8935], ["Ca", "2a", 0.2301, 0.2348, 0.4683], ["Ca", "2a", 0.248, 0.5098, 0.0127], ["Ca", "2a", 0.2583, 0.0395, 0.7436], ["Ca", "2a", 0.2708, 0.7312, 0.2526], ["Ca", "2a", 0.4675, 0.2297, 0.1027], ["Ca", "2a", 0.4867, 0.9848, 0.4127], ["P", "2a", 0.2319, 0.3229, 0.7852], ["P", "2a", 0.239, 0.008, 0.0895], ["P", "2a", 0.2368, 0.4726, 0.3198], ["P", "2a", 0.2904, 0.7571, 0.6248], ["O", "2a", 0.0425, 0.2985, 0.7064], ["O", "2a", 0.0797, 0.5491, 0.2612], ["O", "2a", 0.0825, 0.958, 0.9929], ["O", "2a", 0.096, 0.6955, 0.6263], ["O", "2a", 0.1653, 0.1172, 0.1596], ["O", "2a", 0.2089, 0.4347, 0.4745], ["O", "2a", 0.2288, 0.2952, 0.9446], ["O", "2a", 0.2309, 0.0592, 0.5099], ["O", "2a", 0.2476, 0.3655, 0.227], ["O", "2a", 0.2645, 0.6932, 0.0156], ["O", "2a", 0.2705, 0.4509, 0.774], ["O", "2a", 0.2901, 0.9293, 0.2137], ["O", "2a", 0.2891, 0.8419, 0.75], ["O", "2a", 0.3276, 0.8143, 0.4835], ["O", "2a", 0.3851, 0.2528, 0.7113], ["O", "2a", 0.4137, 0.0373, -0.0014], ["O", "2a", 0.4218, 0.5406, 0.314], ["O", "2a", 0.4585, 0.6748, 0.6578]], "relaxed_in": "r²SCAN", "starting_structure": "a measured one from the Crystallography Open Database"}, "values": {"spontaneous_polarisation_μC_per_cm2": 9.9, "switching_barrier_upper_bound_meV_per_atom": 9.7, "polar_well_depth_upper_bound_meV_per_atom": 8.2, "ideal_switching_field_upper_bound_MV_per_cm": 26.3, "its_components_along_the_axes_μC_per_cm2": {"b": -9.9}, "quanta_between_branches_μC_per_cm2": {"b": 24.3}, "shifts_along_the_polarisation_Å": {"Ca1": 0.42, "Ca2": 0.2, "Ca3": 0.19, "Ca4": 0.22, "Ca5": 0.07, "Ca6": 0.03, "Ca7": 0.16, "Ca8": 0.03, "P1": -0.06, "P2": 0.1, "P3": -0.14, "P4": 0.06, "O1": -0.51, "O2": -0.33, "O3": 0.12, "O4": 0.32, "O5": -0.02, "O6": 0.31, "O7": 0.27, "O8": 0.13, "O9": -0.34, "O10": 0.18, "O11": -0.11, "O12": 0.04, "O13": 0.05, "O14": -0.04, "O15": 0.05, "O16": 0.23, "O17": -0.21, "O18": -0.14}, "reference_band_gap_eV": 5.2, "reference_energy_above_the_crystal_meV_per_atom": 9.7, "reference_structure": {"space_group": "P2_12_12_1", "cell": {"a": 6.979, "b": 9.547, "c": 12.037}, "sites": [["Ca", "4a", 0.0046, 0.2441, 0.4057], ["Ca", "4a", 0.01, 0.4976, 0.889], ["Ca", "4a", 0.2245, 0.3877, 0.1521], ["Ca", "4a", 0.2369, 0.1172, 0.896], ["P", "4a", 0.0069, 0.3084, 0.6785], ["P", "4a", 0.0334, 0.6081, 0.3774], ["O", "4a", 0.0041, 0.0113, 0.431], ["O", "4a", 0.0045, 0.4706, 0.6785], ["O", "4a", 0.0068, 0.2657, 0.8026], ["O", "4a", 0.018, 0.7308, 0.2936], ["O", "4a", 0.14, 0.4819, 0.3285], ["O", "4a", 0.1529, 0.666, 0.476], ["O", "4a", 0.1676, 0.0647, 0.0826], ["O", "4a", 0.1677, 0.7495, 0.8824], ["O", "4a", 0.1769, 0.2437, 0.6163]]}}, "ground_state": {"method": "r²SCAN", "program": "dft", "energy_above_hull_meV_per_atom": 0, "magnetic_order": "none"}, "notes_on_the_results": {"notes": ["Those differ slightly, which adds to the error of any difference between the runs, and can by itself fail a check.", "The shifts of the crystal's sites run from the reference to the crystal, and are measured from the mean of the O atoms. The largest shift in any direction is 0.70 Å, of O.", "The path has a gap at every point that was calculated.", "Another reference, in space group Pnma, lies 8.2 meV per atom above the crystal, so the polar well is at most that deep. Its unrelaxed path's barrier is 77.6 meV per atom. It gives the same polarisation.", "The search went on to far references, which take a large shear, or a shift of over 1.2 Å for some atom or 0.56 Å as a root mean square. Their paths' values are printed only for comparison, since a real crystal may well not switch by so long a route.", "A far one, in space group C222_1, lies 192 meV per atom above the crystal. Its unrelaxed path's barrier is 1640 meV per atom, and it carries 34.2 μC/cm²."]}, "run_times": {"this_property": ["r²SCAN relaxation, 6 runs (60 atoms): from 26 s (12 k-points, 4 steps) to 69 s (18 k-points, 16 steps) on 16 vCPUs, summing to 4.1 min.", "r²SCAN single point, 2 runs (60 atoms, 48 k-points): 34 to 45 s each on 16 vCPUs (AMD EPYC).", "r²SCAN single point with band energies, 6 runs (60 atoms): from 26 s (12 k-points, bands at 12 k-points) to 52 s (3×3×3 k-mesh, bands at 39 k-points) on 16 vCPUs (AMD EPYC), summing to 3.8 min.", "r²SCAN single point with Berry-phase polarisation, 24 runs (60 atoms): from 22 s (36 k-points) to 57 s (48 k-points) on 16 vCPUs (AMD EPYC), summing to 14 min.", "The learned potential PET-OMat, screening of polarisation-switching paths (60 atoms, 3 paths): 81 s on 4 vCPUs (AMD EPYC).", "r²SCAN single point with Berry-phase polarisation, 2 runs (60 atoms, 48 k-points): 5.2 min each on 16 vCPUs (AMD EPYC).", "Together these used 9.0 vCPU-hours."]}}